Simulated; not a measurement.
{"formula": "K3Nb3O6(BO3)2", "space_group": "P31m", "property": "Seebeck coefficient against doping and temperature", "of": {"carriers": "holes"}, "method": {"name": "Boltzmann equation at a constant relaxation time, on HSE06's bands with spin–orbit coupling, as our own script fitted them to its levels and r²SCAN's", "program": "The DFT code and BoltzTraP2 26.3.1", "known_error": "In our only tests with gaps over 1 eV in r²SCAN, on three oxides and TiCoSb, whose gaps reach 2.2 eV, it fell short of all 14 measured coefficients, typically by a third."}, "notes": ["BoltzTraP2 interpolated the bands from 81 k-points that symmetry leaves distinct, and misses further points near the edges by about 3 meV.", "Each mass is that of one parabolic band with as many holes and the same conductivity or Seebeck coefficient.", "The values without an axis are for grains of all orientations side by side.", "While one sign of carrier conducts, the coefficient depends on how the relaxation time changes with energy, and not on its length. The second set of values has scattering in proportion to the density of states, which in doped crystals missed measurements by more, nearly always falling short, and sometimes had the wrong sign.", "Doping only moves the Fermi level in the static crystal's bands, which is crude at 10²¹ per cm³. Phonon drag and polarons are left out, and whether the crystal can be so doped or so heated isn't calculated.", "The remaining notes are on the crystal's structure and ground state.", "The gap in r²SCAN is typically 20 to 30% too narrow, by our tests."], "caution": "Some of these results are doubtful; see the notes after them.", "structure": {"cell": {"a": 8.802, "c": 3.954}, "sites": [["K", "3c", 0.4039, 0, 0], ["Nb", "3c", 0.7538, 0, 0.4809], ["B", "2b", "1/3", "2/3", 0.5172], ["O", "3c", 0.1796, 0, 0.5126], ["O", "3c", 0.7379, 0, 0.0157], ["O", "6d", 0.1879, 0.6847, 0.5177]], "relaxed_in": "r²SCAN", "starting_structure": "a calculated one from the Materials Project"}, "values": {"net_doping_per_cm3": [1e+18, 1e+19, 1e+20, 1e+21], "seebeck_coefficient_microvolt_per_K": {"300 K": [750, 552, 355, 168], "600 K": [854, 655, 458, 265], "900 K": [902, 704, 505, 309]}, "seebeck_coefficient_with_scattering_by_density_of_states_microvolt_per_K": {"300 K": [703, 504, 307, 118], "600 K": [829, 631, 434, 248], "900 K": [911, 713, 516, 324]}, "seebeck_coefficient_by_axis_microvolt_per_K": {"a": {"300 K": [767, 569, 372, 185], "600 K": [866, 667, 469, 276], "900 K": [907, 709, 511, 314]}, "c": {"300 K": [742, 544, 346, 159], "600 K": [846, 648, 450, 258], "900 K": [898, 700, 502, 306]}}, "conductivity_over_relaxation_time_1e18_per_ohm_m_s": {"300 K": [0.0059, 0.059, 0.58, 4.9], "600 K": [0.0039, 0.039, 0.39, 3.7], "900 K": [0.0035, 0.035, 0.35, 3.4]}, "conductivity_over_relaxation_time_by_axis_1e18_per_ohm_m_s": {"a": {"300 K": [0.003, 0.03, 0.3, 2.7], "600 K": [0.0022, 0.022, 0.22, 2.1], "900 K": [0.0021, 0.021, 0.21, 2.1]}, "c": {"300 K": [0.012, 0.12, 1.1, 9.4], "600 K": [0.0072, 0.072, 0.72, 6.7], "900 K": [0.0063, 0.063, 0.63, 6.1]}}, "fermi_level_below_the_valence_band_top_eV": {"300 K": [-0.17, -0.11, -0.05, 0.01], "600 K": [-0.41, -0.29, -0.17, -0.04], "900 K": [-0.65, -0.47, -0.29, -0.11]}, "conductivity_mass_in_electron_masses": {"300 K": [4.8, 4.8, 4.9, 5.7], "600 K": [7.2, 7.2, 7.3, 7.7], "900 K": [8.1, 8.1, 8.1, 8.3]}, "seebeck_mass_in_electron_masses": {"300 K": [7.3, 7.3, 7.3, 7.3], "600 K": [8.1, 8.1, 8.2, 8.3], "900 K": [7.9, 7.9, 7.9, 7.9]}, "highest_power_factor_over_relaxation_time_1e10_W_per_m_K2_s": {"300 K": 14, "600 K": 26, "900 K": 33}, "doping_at_that_power_factor_per_cm3": {"300 K": 9e+20, "600 K": 1e+21, "900 K": 1e+21}, "seebeck_coefficient_at_that_power_factor_microvolt_per_K": {"300 K": 174, "600 K": 265, "900 K": 309}, "gap_of_these_bands_eV": 3.91}, "ground_state": {"method": "r²SCAN", "program": "dft", "energy_above_hull_meV_per_atom": 0, "magnetic_order": "none"}, "notes_on_the_results": {"notes": ["The bands are r²SCAN's, corrected by a fit to HSE06's own levels at 48 k-points. Near the edges the fit misses a point that is left out of it by about 10 meV, on average.", "The bands have a gap of 3.91 eV, against a gap of 2.93 eV in r²SCAN with spin–orbit coupling.", "Within 0.3 eV of their top, the valence bands have maxima at L (3 valleys, in one spin–orbit branch), at L (one valley, in one spin–orbit branch), at A (one valley, in one spin–orbit branch, 0.01 eV lower), at A (one valley, 0.02 eV lower) and further off at other points. Valleys with a barrier of under 15 meV between them count as one. Where the coupling parts the spins, a valley that is named for a point may lie beside it.", "The highest power factor is sought among the dopings of 10¹⁷ to 10²¹ per cm³ that give the coefficient the carriers' own sign, and leave the Fermi level within 0.5 eV of the gap. At 600 and 900 K it is still rising at one of those limits."]}, "run_times": {"this_property": ["r²SCAN+SOC single point with band energies, 6 runs (20 atoms, 54 k-points): from 13 s (bands at 3 k-points) to 45 s (bands at 53 k-points) on 16 vCPUs (AMD EPYC), summing to 2.6 min.", "Gaussian-process model of a hybrid's correction to the bands, 4 runs: 1 to 2 s each on 4 vCPUs (AMD EPYC), summing to 7 s.", "HSE06+SOC single point with band energies, 4 runs (20 atoms, 20 k-points, light settings): from 5.0 min (bands at 9 k-points) to 6.1 min (bands at 12 k-points) on 16 vCPUs, summing to 22 min.", "BoltzTraP2, band interpolation and Boltzmann transport (20 atoms, 36 bands, 81 irreducible k-points): 7 s on 4 vCPUs (AMD EPYC).", "BoltzTraP2, band interpolation and search for valleys (20 atoms, 36 bands, 81 irreducible k-points): 3 s on 4 vCPUs (AMD EPYC).", "Together these used 6.5 vCPU-hours."]}}